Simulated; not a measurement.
{"formula": "Sr2HfS4", "space_group": "Pbam", "property": "refractive index and optical absorption", "method": {"name": "r²SCAN+rVV10 by independent particles, moved to HSE06's gap, without excitons, local fields, phonons or spin–orbit coupling", "program": "dft", "known_error": "In our tests on 54 crystals with direct gaps over 1.2 eV, it missed the refractive index measured below the gap by 3% on average, while Abbe numbers were about a quarter too high, and absorption near the edge was often only half the measured."}, "notes": ["The onsets share the error of HSE06's gap. In our tests on 150 semiconductors to which it gave 1 to 4 eV, HSE06 missed the measured gap by 0.3 eV on average, and was up to about 1 eV too narrow in ionic ones.", "The remaining notes are on the crystal's structure and ground state.", "The gap in r²SCAN+rVV10 is typically 20 to 30% too narrow, by our tests."], "structure": {"cell": {"a": 7.314, "b": 11.854, "c": 3.977}, "sites": [["Sr", "4g", 0.089, 0.3194, 0], ["Hf", "2b", 0, 0, 0.5], ["S", "4g", 0.2208, 0.0505, 0], ["S", "4h", 0.1231, 0.8033, 0.5]], "relaxed_in": "r²SCAN+rVV10", "starting_structure": "a calculated one from the Alexandria database"}, "values": {"refractive_index_at_long_wavelengths": 2.36, "electronic_permittivity": 5.55, "refractive_index_at_589_nm": 2.5, "refractive_index_at_589_nm_by_polarisation": {"along a": 2.44, "along b": 2.47, "along c": 2.59}, "birefringence_at_long_wavelengths": 0.089, "birefringence_at_589_nm": 0.142, "abbe_number": null, "onset_of_direct_absorption_at_1_per_μm_eV": 2.86, "onset_above_band_gap_eV": 0.47, "onset_of_direct_absorption_at_10_per_μm_eV": 3.87, "direct_absorption_at_589_nm_per_μm": 0, "efficiency_of_an_ideal_solar_cell_0.5_μm_thick_by_direct_absorption_percent": 5.4}, "ground_state": {"method": "r²SCAN+rVV10", "program": "dft", "energy_above_hull_meV_per_atom": 30, "magnetic_order": "none"}, "notes_on_the_results": {"notes": ["Every transition is moved up by 0.59 eV, which makes the least direct gap 2.39 eV, as in HSE06. That is also its band gap.", "The transition across r²SCAN+rVV10's least direct gap, at Γ, is forbidden or nearly so: its Kane energy 2|p|²/m is under 0.01 eV. The first transition at that point whose mean Kane energy is 1 eV or more lies 1.18 eV higher.", "Direct absorption that is under 1 per μm, but can still matter in a thick piece, begins at the least direct gap of 2.39 eV.", "Some polarisation reaches 1 per μm at 2.80 eV, and at 3.72 eV all of them do, a spread of 0.92 eV. By axis, it is first reached at 3.38 eV along a, 3.72 eV along b and 2.80 eV along c.", "Up to 9 eV, the mean ε₂, smoothed, has peaks of 9.3 at 4.4 eV and 7.4 at 7.6 eV.", "The mean index rises by 0.1346 from 656 to 486 nm, for an Abbe number of 11.2, which doesn't count, since the crystal absorbs at or near those wavelengths.", "Sunlight (AM1.5G) offers 7.6 mA/cm² above the band gap of 2.39 eV, of which a film 500 nm thick on a mirror, with no reflection at its front, absorbs 2.8. With only the radiative loss of a perfect absorber with that gap, a film's efficiency would be 5.4%."]}, "run_times": {"this_property": ["HSE06 single point with band energies (14 atoms, 30 k-points, bands at 3 k-points): 48 s on 16 vCPUs (Intel Xeon).", "r²SCAN+rVV10 single point with independent-particle optics, 2 runs (14 atoms, 48 k-points): 37 s (1 k-point for the optics, 55 empty bands) and 6.8 min (94 empty bands) on 4 vCPUs (AMD EPYC).", "Together these used 42 vCPU-minutes."]}}